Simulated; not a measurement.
{"material": "amorphous SiO₂/largely crystalline HfO₂ with an oxide layer of 50% Be and 50% Mg", "family": "dipole layers between amorphous silica and largely crystalline hafnia", "design": {"dopant": "Mg", "codopant": "Be", "share": 50}, "added_cations_1e14_per_cm2": {"Be": 3.63, "Mg": 3.63}, "method": "Learned potentials made this structure. NEP89 quenched the two films, and PET-MAD relaxed them, and then, with every mass set to 25 u, melted the middle of the stack at 5000 K, held it at 3200 K for 4.5 ps, cooled it to 1400 K in 9 ps and then to 100 K, and relaxed it. r²SCAN at 500 eV (PAW, Γ point, dipole correction) then relaxed it for up to 12 steps, towards 0.12 eV/Å. Atoms tagged 0 stayed where the potentials put them, and those tagged 2 moved as one body. The undoped stacks' and crystalline oxides' values were calculated beforehand in the DFT code, with the same PAW files. A threshold shift is the vacuum step of a blank, which is the same stack with a layer of HfO₂, less this stack's.", "check_against_measurements": "This method missed its check: for six elements, differences between mean shifts were 0.32 V off, where 0.25 was allowed and predicting no change gives 0.44. That supports a large change's direction, and not its size. The other quantities are unchecked. No measured shift was compared for Be.", "limits": "There is no silicon channel, gate metal or fixed charge, and the layer was put at the interface by hand. The potentials have no explicit long-range electrostatics. PET-MAD's energies favour large dipoles more than r²SCAN's do, so it probably exaggerates differences between layers. The slab's free faces can set its gap. The melt's height is fixed by an assumed volume for each oxide, which the added thickness mostly repeats.", "note": "This is one small glass. Its step scatters from glass to glass by 0.6 to 1.2 V, depending on the layer, so only the mean of many is a prediction. A state's shares are as the DFT code divides it among the atoms, and another division would give other shares.", "zero_of_the_shifts": "The blank only adds HfO₂ to HfO₂, which should shift nothing, yet its vacuum step lies 0.26 ± 0.05 V from that of the stack with no layer, for an unknown cause. So the zero of these shifts is unsure by about that much, and those from the blank were mostly more negative than the measured ones. This layer's mean shift is negative from the blank and positive from the stack with no layer, so the calculation doesn't show which way it moves a threshold.", "threshold_shift_of_all_cells_V": {"mean": -0.134, "standard_error": 0.073, "cells": 125, "mean_from_the_stack_with_no_layer": 0.137}, "r2SCAN": {"vacuum_step_hafnia_less_silica_eV": -0.881, "slab_gap_eV": 4.418, "highest_filled_state_shares": {"O": 0.94, "Si": 0.0, "Hf": 0.04, "Mg": 0.0, "Be": 0.02}, "lowest_empty_state_shares": {"O": 0.4, "Si": 0.0, "Hf": 0.6, "Mg": 0.0, "Be": 0.0}, "threshold_shift_V": -0.502, "largest_force_left_eV_per_angstrom": 0.338, "dopants": {"Be": {"effective_coordination_number": 3.07, "oxygen_bond_angstrom": 1.577, "share_of_its_oxygens_on_Si": 0.38, "share_of_its_oxygens_on_Hf": 0.69}, "Mg": {"effective_coordination_number": 3.72, "oxygen_bond_angstrom": 1.992, "share_of_its_oxygens_on_Si": 0.4, "share_of_its_oxygens_on_Hf": 0.67}}, "Si_O_Si_bridges": 43, "oxygens_on_one_Si": 10, "O_O_bonds": 0}, "structure_from_the_learned_potentials": {"cell_angstrom": [10.5, 10.5, 28.0], "elements": "O O O O O O O O Si O Si O O O Si O Si O O Si O Si O O Si Si Si O O O Si O O O Si O Si O O O Si O O O O O O O O Si Si Si Si O Si O O O O Si O O Si O Si O Si O O O Si Si Hf O O Hf Hf O O O O Hf O O O O O Hf O Hf O O O O Hf O O Hf O Hf O Hf O O O O O O Hf O O O O Hf Hf Hf O Hf O O Hf O O O Hf O Hf O O O Hf Hf O O Hf O Hf O O O Hf O Hf O Mg O Mg Be Mg O O O Be O O O Mg O Be Be", "tags": "0010101011011011001010000001111001010101011010001010001011110011101010112121222212122121111211212112121222112222121121221121221221221121111212111111111111111111", "positions_angstrom": [[5.346, 7.885, 5.659], [6.791, 5.822, 6.06], [4.996, 6.119, 14.189], [0.037, 2.566, 6.875], [6.522, 7.877, 9.946], [3.437, 4.273, 8.294], [8.662, 6.718, 11.348], [1.665, 0.792, 5.907], [1.283, 1.402, 12.393], [9.252, 1.621, 9.878], [1.586, 2.216, 6.669], [7.161, 5.256, 9.901], [8.817, 9.436, 12.928], [2.336, 8.826, 7.405], [8.193, 0.39, 9.659], [1.775, 3.542, 10.048], [7.77, 0.373, 6.508], [4.191, 5.452, 6.035], [6.199, 6.451, 12.113], [1.474, 7.513, 7.882], [3.584, 3.716, 12.296], [8.383, 5.905, 6.329], [7.542, 0.557, 8.103], [5.347, 9.317, 7.855], [9.937, 8.491, 6.119], [5.214, 8.133, 8.97], [2.143, 9.734, 6.044], [9.636, 6.262, 13.819], [5.435, 1.942, 12.237], [3.941, 8.449, 9.831], [9.832, 9.421, 11.702], [5.153, 6.782, 8.055], [8.458, 3.424, 8.194], [2.776, 1.3, 11.829], [2.932, 2.97, 9.109], [0.361, 0.183, 11.903], [5.375, 6.476, 6.457], [7.076, 7.846, 14.438], [8.534, 5.994, 7.954], [0.163, 8.034, 11.867], [9.028, 3.075, 6.696], [8.188, 2.515, 12.142], [9.453, 4.217, 10.293], [8.937, 9.77, 6.208], [2.517, 8.997, 11.816], [9.098, 7.178, 5.582], [3.725, 9.862, 5.603], [1.899, 6.135, 7.102], [9.098, 9.614, 10.206], [8.52, 4.809, 9.064], [6.935, 1.356, 12.256], [2.922, 4.879, 6.863], [5.168, 9.394, 6.227], [10.449, 7.977, 7.573], [5.886, 7.307, 13.537], [0.84, 8.941, 5.34], [7.05, 0.563, 10.817], [2.559, 7.614, 14.257], [0.27, 2.731, 11.896], [2.687, 7.864, 10.628], [6.382, 10.398, 5.794], [2.355, 1.893, 8.055], [3.262, 8.071, 12.926], [4.178, 2.396, 9.971], [9.358, 2.746, 11.006], [8.192, 1.866, 5.999], [4.009, 2.362, 11.595], [2.261, 3.598, 6.071], [1.659, 7.346, 9.503], [8.988, 4.465, 5.844], [10.044, 6.556, 12.283], [7.173, 6.628, 10.784], [3.758, 2.472, 22.235], [0.642, 5.498, 11.807], [2.469, 4.225, 22.605], [8.182, 9.805, 14.793], [1.092, 4.224, 21.135], [10.47, 9.474, 20.839], [7.75, 5.967, 20.645], [7.744, 9.469, 20.644], [3.812, 1.731, 16.549], [3.754, 9.472, 22.236], [9.99, 3.851, 15.246], [5.223, 5.973, 20.837], [4.908, 7.722, 22.656], [3.827, 7.67, 19.116], [2.496, 9.472, 20.652], [3.404, 6.269, 15.562], [7.397, 6.062, 16.527], [10.482, 3.974, 17.283], [4.529, 9.196, 17.337], [7.714, 7.721, 22.597], [6.81, 0.672, 18.952], [4.831, 8.499, 13.151], [1.091, 7.725, 21.137], [9.652, 0.566, 15.332], [2.463, 0.722, 22.607], [2.817, 9.387, 18.562], [1.267, 7.805, 19.05], [3.76, 5.972, 22.233], [9.631, 9.884, 18.086], [6.343, 4.224, 21.13], [7.031, 10.022, 16.621], [10.155, 7.725, 22.66], [4.91, 4.223, 22.658], [2.466, 7.725, 22.608], [8.971, 4.368, 18.534], [1.314, 4.303, 18.865], [9.003, 9.472, 22.228], [2.5, 5.976, 20.652], [10.472, 2.474, 20.839], [5.219, 9.474, 20.84], [1.385, 2.432, 16.867], [9.005, 2.473, 22.229], [5.33, 0.646, 17.287], [0.264, 0.621, 17.095], [4.906, 0.723, 22.66], [2.796, 2.338, 18.436], [7.713, 0.725, 22.593], [10.153, 0.723, 22.657], [0.152, 7.786, 17.299], [6.342, 2.525, 17.101], [7.716, 4.225, 22.606], [6.461, 7.726, 18.832], [6.336, 0.724, 21.128], [7.746, 2.481, 20.645], [7.812, 9.325, 18.428], [10.475, 5.975, 20.844], [10.157, 4.222, 22.659], [1.407, 0.738, 18.933], [1.089, 0.724, 21.135], [9.004, 5.971, 22.231], [6.523, 4.342, 18.985], [1.474, 9.441, 16.927], [6.339, 7.724, 21.127], [4.004, 0.717, 18.866], [2.902, 5.92, 18.63], [10.224, 5.899, 16.526], [9.047, 7.532, 18.576], [2.498, 2.47, 20.653], [7.783, 6.003, 18.44], [5.22, 2.474, 20.839], [7.715, 2.634, 18.53], [3.812, 4.07, 18.452], [4.446, 5.314, 12.427], [2.025, 6.667, 16.975], [9.892, 2.227, 14.296], [7.963, 7.145, 15.597], [5.378, 4.304, 17.318], [9.053, 8.255, 15.921], [3.297, 6.78, 11.759], [4.634, 6.254, 17.215], [1.059, 4.218, 11.166], [3.031, 4.448, 15.36], [7.132, 0.725, 13.714], [9.424, 2.134, 17.625], [2.6, 2.595, 15.236], [1.322, 1.73, 13.966], [4.986, 7.749, 18.033], [9.95, 5.382, 15.028]]}, "structure_after_r2SCAN": {"cell_angstrom": [10.5, 10.5, 28.0], "elements": "O O O O O O O O Si O Si O O O Si O Si O O Si O Si O O Si Si Si O O O Si O O O Si O Si O O O Si O O O O O O O O Si Si Si Si O Si O O O O Si O O Si O Si O Si O O O Si Si Hf O O Hf Hf O O O O Hf O O O O O Hf O Hf O O O O Hf O O Hf O Hf O Hf O O O O O O Hf O O O O Hf Hf Hf O Hf O O Hf O O O Hf O Hf O O O Hf Hf O O Hf O Hf O O O Hf O Hf O Mg O Mg Be Mg O O O Be O O O Mg O Be Be", "tags": "0010101011011011001010000001111001010101011010001010001011110011101010112121222212122121111211212112121222112222121121221121221221221121111212111111111111111111", "positions_angstrom": [[5.346, 7.885, 5.659], [6.791, 5.822, 6.06], [4.776, 6.446, 14.112], [0.037, 2.566, 6.875], [6.52, 7.892, 9.924], [3.437, 4.273, 8.294], [8.638, 6.723, 11.242], [1.665, 0.792, 5.907], [1.205, 1.462, 12.489], [9.236, 1.708, 9.923], [1.586, 2.216, 6.669], [7.118, 5.23, 9.868], [8.736, 9.722, 12.892], [2.336, 8.826, 7.405], [8.117, 0.539, 9.674], [1.713, 3.518, 9.995], [7.77, 0.373, 6.508], [4.191, 5.452, 6.035], [6.098, 6.497, 12.048], [1.474, 7.513, 7.882], [3.173, 3.993, 12.008], [8.383, 5.905, 6.329], [7.542, 0.557, 8.103], [5.347, 9.317, 7.855], [9.937, 8.491, 6.119], [5.214, 8.133, 8.97], [2.143, 9.734, 6.044], [9.597, 6.396, 13.661], [5.39, 2.585, 12.195], [3.918, 8.41, 9.791], [9.758, 9.558, 11.69], [5.153, 6.782, 8.055], [8.458, 3.424, 8.194], [2.785, 1.47, 12.107], [2.932, 2.97, 9.109], [0.378, 0.25, 11.848], [5.375, 6.476, 6.457], [6.938, 8.077, 14.184], [8.534, 5.994, 7.954], [0.058, 8.148, 11.794], [9.028, 3.075, 6.696], [8.202, 2.655, 12.175], [9.453, 4.304, 10.29], [8.937, 9.77, 6.208], [2.438, 9.184, 11.632], [9.098, 7.178, 5.582], [3.725, 9.862, 5.603], [1.899, 6.135, 7.102], [8.95, 9.739, 10.236], [8.52, 4.809, 9.064], [6.784, 1.698, 12.159], [2.922, 4.879, 6.863], [5.168, 9.394, 6.227], [10.449, 7.977, 7.573], [5.733, 7.503, 13.351], [0.84, 8.941, 5.34], [6.902, 0.9, 10.728], [2.487, 8.088, 14.209], [0.256, 2.784, 11.967], [2.624, 7.937, 10.583], [6.382, 10.398, 5.794], [2.355, 1.893, 8.055], [3.178, 8.368, 12.831], [4.11, 2.366, 10.02], [9.417, 2.859, 11.015], [8.192, 1.866, 5.999], [3.866, 2.576, 11.607], [2.261, 3.598, 6.071], [1.612, 7.347, 9.493], [8.988, 4.465, 5.844], [10.052, 6.614, 12.142], [7.132, 6.608, 10.742], [3.191, 2.745, 22.049], [0.713, 5.581, 11.723], [1.902, 4.498, 22.419], [7.841, 10.079, 14.64], [0.526, 4.497, 20.949], [9.903, 9.747, 20.652], [7.183, 6.24, 20.458], [7.178, 9.742, 20.458], [3.406, 2.066, 16.479], [3.188, 9.745, 22.049], [9.765, 4.038, 15.091], [4.656, 6.246, 20.651], [4.342, 7.995, 22.47], [3.319, 7.941, 18.947], [1.929, 9.745, 20.466], [3.109, 6.575, 15.445], [6.998, 6.394, 16.291], [9.982, 4.217, 17.177], [4.025, 9.437, 17.137], [7.147, 7.994, 22.41], [6.278, 0.933, 18.764], [4.768, 8.741, 12.904], [0.525, 7.998, 20.95], [9.205, 0.908, 15.193], [1.897, 0.995, 22.42], [2.317, 9.641, 18.389], [0.773, 8.025, 18.864], [3.193, 6.245, 22.047], [9.157, 10.141, 17.935], [5.777, 4.497, 20.944], [6.591, 10.229, 16.45], [9.588, 7.998, 22.474], [4.344, 4.496, 22.471], [1.899, 7.998, 22.422], [8.385, 4.654, 18.295], [0.751, 4.644, 18.722], [8.436, 9.745, 22.041], [1.933, 6.249, 20.465], [9.906, 2.748, 20.653], [4.652, 9.747, 20.654], [0.94, 2.703, 16.784], [8.438, 2.746, 22.042], [4.879, 0.856, 17.131], [-0.212, 0.884, 16.944], [4.339, 0.996, 22.473], [2.326, 2.547, 18.332], [7.146, 0.998, 22.406], [9.586, 0.996, 22.47], [-0.312, 8.007, 17.133], [5.915, 2.732, 16.861], [7.149, 4.499, 22.419], [5.927, 8.02, 18.669], [5.769, 0.997, 20.941], [7.18, 2.754, 20.458], [7.347, 9.573, 18.28], [9.909, 6.248, 20.658], [9.591, 4.495, 22.472], [0.909, 0.988, 18.773], [0.523, 0.997, 20.948], [8.438, 6.244, 22.044], [5.941, 4.579, 18.762], [0.994, 9.69, 16.772], [5.772, 7.997, 20.94], [3.521, 0.926, 18.714], [2.388, 6.186, 18.472], [9.781, 6.12, 16.376], [8.501, 7.763, 18.354], [1.931, 2.743, 20.467], [7.152, 6.271, 18.218], [4.654, 2.747, 20.653], [7.202, 2.912, 18.345], [3.248, 4.328, 18.303], [4.253, 5.429, 12.527], [1.61, 6.888, 16.74], [9.631, 2.462, 14.062], [7.677, 7.434, 15.43], [4.742, 4.374, 17.06], [8.746, 8.545, 15.739], [3.162, 6.946, 11.817], [4.224, 6.501, 17.107], [1.562, 4.362, 11.28], [2.948, 4.693, 15.14], [6.746, 0.901, 13.528], [8.955, 2.385, 17.533], [2.188, 2.909, 15.213], [1.083, 1.762, 14.057], [4.489, 8.027, 17.886], [9.72, 5.558, 14.896]]}, "run_times": ["melt and quench of 2 cells with the learned potential PET-MAD, 64 runs (160 atoms): 2,148 to 7,943 s each on 4 vCPUs (AMD EPYC, Intel Xeon).", "r²SCAN relaxation, 126 runs (160 atoms): 101 to 791 s each on 16 vCPUs (AMD EPYC, Intel Xeon).", "HSE06 single point, 4 runs (160 atoms): 426 to 880 s each on 16 vCPUs (AMD EPYC, Intel Xeon)."]}